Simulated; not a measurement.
{"formula": "LaTaN2S", "space_group": "P4mm", "property": "effective masses", "method": {"name": "r²SCAN without spin–orbit coupling or phonons, as the bare bands' conductivity masses, averaged over each edge's carriers at 300 K", "program": "The DFT code and BoltzTraP2 26.3.1", "known_error": "In our tests against HSE06 with spin–orbit coupling, r²SCAN's mean masses were 8% off for the electrons of 12 semiconductors and 13% off for the holes of nine, which were mostly too light."}, "notes": ["A carrier's mass is the harmonic mean over directions.", "The distance to the next band is the least at one k-point, among the states within 0.1 eV of the edge.", "Spin–orbit coupling on its heavy atoms can change the masses markedly."], "structure": {"cell": {"a": 3.935, "c": 5.813}, "sites": [["La", "1a", 0, 0, 0], ["Ta", "1b", 0.5, 0.5, 0.3457], ["N", "2c", 0.5, 0, 0.2474], ["S", "1b", 0.5, 0.5, 0.7517]], "relaxed_in": "r²SCAN", "starting_structure": "a calculated one from the Alexandria database"}, "values": {"electron_mass_mₑ": 0.49, "electron_masses_by_direction_mₑ": {"in the ab plane": 1.4, "along c": 0.21}, "electron_density_of_states_mass_mₑ": 0.79, "effective_density_of_conduction_states_at_300_K_per_cm3": 1.8e+19, "conduction_bottom_at": "M", "distance_to_the_next_conduction_band_eV": 1.63, "hole_mass_mₑ": 1.7, "hole_masses_by_direction_mₑ": {"in the ab plane": 1.1, "along c": 23}, "hole_density_of_states_mass_mₑ": 4.2, "effective_density_of_valence_states_at_300_K_per_cm3": 2.2e+20, "valence_top_at": "A", "distance_to_the_next_valence_band_eV": 1.1}, "ground_state": {"method": "r²SCAN", "program": "dft", "energy_above_hull_meV_per_atom": 124, "magnetic_order": "none"}, "notes_on_the_results": {"notes": ["The valence band comes within 0.02 eV of its top at M too.", "The remaining notes are on the crystal's structure and ground state.", "At its size, the gap in r²SCAN is typically 20 to 40% too narrow, by our tests, and can be under half the real one."]}, "run_times": {"this_property": ["r²SCAN single point with band energies, 7 runs (5 atoms, 96 k-points): from 7 s (bands at 72 k-points) to 18 s (bands at 254 k-points) on 4 vCPUs (AMD EPYC), summing to 82 s.", "BoltzTraP2, band interpolation and Boltzmann transport (5 atoms, 3 bands, 714 irreducible k-points): 30 s on 4 vCPUs (AMD EPYC).", "Together these used 7.5 vCPU-minutes."]}}